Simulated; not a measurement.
{"formula": "MgPd2In2", "space_group": "P4/mbm", "property": "optical response and colour of a metal", "method": {"name": "r²SCAN", "program": "dft", "known_error": "In our tests on 21 metals, its reflectance near 633 nm missed the measured one by 4 percentage points in the median, but by 19 to 28 in copper, TiN and AuAl₂, and in an earlier test by 38 in VN."}, "notes": ["The spectrum is that of independent particles, without local fields or spin–orbit coupling. The free electrons' damping isn't calculated, but taken as 0.1 eV. The transitions between bands are smeared by 0.1 eV, and their lifetimes, which would smooth peaks and dips, are left out.", "A reflectance is a flat surface's at normal incidence, and the colour is that of its mirror reflection in daylight. They and ε are means over polarisations. The film is free-standing and has that mean ε, and the sunlight is AM1.5G. The sphere is far smaller than the wavelength, and a value for a range is a mean over photon energy.", "The lowest plasmon is taken as the first energy at which ε₁ rises through zero with an ε₂ under 2, or under 5 if that zero is sharp. The strongest peak of energy loss can lie far higher. Over 8 eV ε₁ often grazes zero, so the plasmon can be many eV wide, and another zero could have counted. Its energy hasn't been tested against measurement."], "structure": {"cell": {"a": 7.321, "c": 3.474}, "sites": [["Mg", "2a", 0, 0, 0], ["Pd", "4g", 0.1449, 0.6449, 0], ["In", "4h", 0.3455, 0.8455, 0.5]], "relaxed_in": "r²SCAN", "starting_structure": "a calculated one from the Alexandria database"}, "values": {"unscreened_plasma_energy_of_free_electrons_eV": 5.36, "least_unscreened_plasma_energy_over_polarisations_eV": 4.91, "polarisation_of_plasmon_and_onset": "along c", "lowest_plasmon_eV": 10.54, "interband_onset_eV": null, "reflectance_percent": {"450 nm": 67, "550 nm": 66, "633 nm": 64, "650 nm": 63}, "permittivity_at_633_nm": {"ε1": -6.3, "ε2": 28}, "interband_ε2": {"0.5 eV": 26, "0.75 eV": 16, "1 eV": 13, "1.25 eV": 26, "1.5 eV": 34, "2 eV": 28, "3 eV": 9.4, "5 eV": 6.3}, "plasmonic_quality_−ε1/ε2_at_633_nm": 0.22, "colour_CIELAB": {"L*": 85, "a*": -1, "b*": -1, "C*": 2}, "sunlight_absorbed_by_an_opaque_piece_percent": 35, "daylight_through_a_10_nm_film_percent": 17, "width_of_hyperbolic_range_eV": 0.0, "absorption_of_a_small_sphere_in_water_um2_per_um3": {"400 to 700 nm": 14, "700 to 1350 nm": 4.6}, "mean_interband_ε2_from_800_to_2500_nm": 22}, "ground_state": {"method": "r²SCAN", "program": "dft", "energy_above_hull_meV_per_atom": 59, "magnetic_order": "none"}, "notes_on_the_results": {"notes": ["The free electrons' plasma energy is 5.36 eV (4.9 across c and 6.2 along c). The plasmon is given for light polarised along c, where the crystal conducts best. That polarisation's ε₁ first rises through zero at 1.19 eV, but with an ε₂ of 17 that is too damped to count as a plasmon. The lowest zero that is sharp, or has little loss, is the plasmon at 10.54 eV.", "Up to 8 eV, the mean ε₂ of the transitions between bands has a local peak of 34 at 1.6 eV. For light polarised along c, the ε₂ of the transitions between bands is already over 1 at 0.3 eV, the lowest energy that is looked at, so no onset is given. A clear window, in which it stays under 1 just above the plasmon, is looked for only where the plasmon lies under 5 eV.", "The absorption of a small sphere of it in water has no strong, clear peak between 0.5 and 5 eV, but rises to 75 μm² per μm³ by 5 eV. The sphere's plasmon needs ε₁ near −3.5 and a small ε₂.", "From 1.41 eV to 1.65 eV, ε₁ is negative for one polarisation and positive for another, and that is the widest of several such stretches. But to count as hyperbolic it has to be larger in size than ε₂ in both, and no such range is 0.05 eV wide. Within that stretch it comes nearest at 1.52 eV, where ε is 6.2 + 37i across c and −4.9 + 31i along c.", "The remaining notes are on the crystal's structure and ground state.", "The crystal lies 59 meV per atom above another structure of this formula, one from Alexandria in space group P-3m1."]}, "run_times": {"this_property": ["r²SCAN single point with independent-particle optics (10 atoms, 350 k-points, 175-point k-mesh for the optics, 148 bands, k·p interpolation between the k-points): 52 s on 4 vCPUs (AMD EPYC)."]}}